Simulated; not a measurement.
{"formula": "Si2Se3S", "space_group": "Cm", "property": "point defect", "of": {"defect": "Se vacancy", "site": ["Se", "2a", 0.1249, 0, 0.3472]}, "method": {"name": "HSE06 supercell at one k-point, with the atoms held where r²SCAN+rVV10 left them after a search in PBEsol, and corrected for its size", "program": "VASP 6.6.1, with our DFT code for the band gap and the permittivities, and pydefect 0.10.1 for the correction", "known_error": "Seven anion vacancies' levels were 0.5 eV from measured ones on average."}, "notes": ["Charges from +2 to −2 were calculated, in a supercell of 48 atoms whose images lie 11.5 Å apart. There, at one mean-value k-point, away from Γ, VASP relaxed 14 defect structures with PBEsol, and then, with r²SCAN+rVV10, the best at each charge that the defect held. A relaxation stops, often at its first step in the second functional, once it is predicted to gain under 4 meV more in the first or 8 meV in the second, and that gain is counted. One that runs out of steps may have up to 50 meV left. The size correction (after Kumagai and Oba) uses a static permittivity of 4.0 to 8.8 by axis. Of three sites it is on the one that is lowest at a charge of +2, by 0.07 and 0.20 eV in PBEsol. Its other charges were started only there, and on another site its levels may differ.", "The remaining notes are on the crystal's structure and ground state.", "The gap in r²SCAN+rVV10 is typically 20 to 30% too narrow, by our tests."], "caution": "Some of these results are doubtful; see the notes after them.", "values": {"host_band_gap_eV": 2.89, "stable_charges": [0], "transition_levels": []}, "structure": {"cell": {"a": 11.293, "b": 5.759, "c": 5.856, "beta": 121.02}, "sites": [["Si", "4b", 0, 0.2467, 0], ["Se", "2a", 0.1249, 0, 0.3472], ["Se", "2a", 0.3727, 0, 0.0863], ["Se", "2a", 0.6225, 0, 0.9012], ["S", "2a", 0.8865, 0, 0.6876]], "relaxed_in": "r²SCAN+rVV10", "starting_structure": "a calculated one from the Open Quantum Materials Database"}, "ground_state": {"method": "r²SCAN+rVV10", "program": "our DFT code", "energy_above_hull_meV_per_atom": 17, "magnetic_order": "none"}, "notes_on_the_results": {"notes": ["VASP then ran HSE06 on two of the defect's structures and on the perfect cell, with the atoms held. Those are the states that were stable in r²SCAN or might become so, and the hybrid hasn't tested any other charge. The valence-band top is the perfect cell's highest level, moved by r²SCAN's step from its k-point to the true top, and the gap of 2.9 eV is HSE06's by our DFT code.", "The defect is neutral at every Fermi level, with no level found in the gap. No positive state was found to be stable in the gap. No negative state was found to be stable in the gap (though the crossing (0/−1) lies only 0.01 eV inside the conduction band).", "Counting from the valence-band top, the study from r²SCAN+rVV10's energies, in the same gap, has (0/−1) at 2.72 eV.", "At a charge of 0, its 2 nearest Si (at first 2.28 Å away) move about 0.05 Å outwards.", "HSE06 often makes so wide a gap too narrow, by a few tenths of an eV or, in the widest, by over 2 eV, so levels may lie further from one edge or both than is given, and one just inside the true gap may be missed."]}, "run_times": {"this_property": ["Our DFT code, r²SCAN single point, 2 runs (6 atoms): 9 s (60 k-points) and 13 s (245 k-points) on 4 vCPUs (AMD EPYC).", "Our DFT code, r²SCAN single point with band energies, 3 runs (6 atoms): from 8 s (60 k-points, bands at 15 k-points) to 16 s (60 k-points, bands at 118 k-points) on 4 vCPUs (AMD EPYC), summing to 36 s.", "Our DFT code, HSE06 single point with band energies (6 atoms, 60 k-points, bands at 3 k-points): 42 s on 16 vCPUs (AMD EPYC).", "Our DFT code, r²SCAN DFPT Γ-point phonons, permittivity and Born charges with their ground state (6 atoms, 120 k-points, further k-points of its own for the field's response): 22 s on 16 vCPUs (AMD EPYC).", "pydefect, finite-size charge corrections, 14 runs: 2 to 3 s each on 4 vCPUs (AMD EPYC), summing to 33 s.", "Its runs, timed or not, include those on the perfect crystal, and the semilocal search for the defect's structures."]}}